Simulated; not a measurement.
{"defect": "a vacancy of O", "passivant": "2 F", "place": "0.0 Å into the amorphous Al₂O₃ from interface 1, orthorhombic Hf₀.₅Zr₀.₅O₂(100) under amorphous Al₂O₃", "stack": "orthorhombic Hf₀.₅Zr₀.₅O₂(100) on amorphous Al₂O₃", "series": ["the passivants of one O vacancy (at O149, a vacancy of O) in a stack of orthorhombic Hf₀.₅Zr₀.₅O₂(100) on amorphous Al₂O₃, by the passivant"], "model": "The clean cell has 285 atoms and is 11.3 × 11.3 Å in the plane. It repeats 13 Å of orthorhombic Hf₀.₅Zr₀.₅O₂ and 11 Å of amorphous Al₂O₃, with no vacuum. The periodic stack has 13 Å of orthorhombic Hf₀.₅Zr₀.₅O₂(100), at its own lattice, and 11 Å of amorphous Al₂O₃, with two abrupt interfaces and no hydrogen. The crystal's longest axis is normal to the interfaces, so it is polarised along them, and not across them. The glass was melted and quenched between the crystal's faces, with springs to keep the crystal whole, on the learned potential NEP89, and then annealed on the learned potential PET-MAD, while a restraint kept the layers from polarising along the normal. This one was chosen from 8 that r²SCAN relaxed, by their energies, gaps, built-in fields and odd coordinations. It was made with Hf, of which Zr then replaced half, in an ordered pattern. r²SCAN aged it by keeping whichever of 322 local disturbances lowered it, and relaxed its atoms and its period. The disorder of so small a cell leaves a built-in field of about 0.3 V/nm in the orthorhombic Hf₀.₅Zr₀.₅O₂, in r²SCAN. It is one model of many possible local structures.", "method": "Plane-wave PAW DFT in our DFT code, with waves that fade out about a cutoff of 510 eV and end at 561, the one k-point (¼, ¼, ¼) and 0.01 eV of Gaussian smearing. The meta-GGA r²SCAN and the screened hybrid HSE06 each relaxed all the atoms, at a fixed lattice. The learned potential PET-MAD, which knows no charge, relaxed 48 starts of the bare defect and 58 with the passivant, and proposed their forms. Rough neutral single points, and then the relaxed states' orbitals, suggested which charges could be stable with the Fermi level between about 0.0 and 5.8 eV on HSE06's scale below. No charge past ±4 was tried, nor past ±2 in a cell that differs from the clean one only by an O atom or an added H. r²SCAN relaxed the likeliest forms, and any that were built by rule, with the charge +2, +1, 0, −1 or −2 when bare and +2, +1, 0, −1 or −2 with the passivant. In each charge that the bare defect or the passivated one held, it also relaxed any new form among the lowest two that another learned potential found from those forms and 32 or more distortions. For the bare and the passivated defect that search had two rounds, whose starts and forms are counted together, repeats included. The second had more and other distortions, and handed up to twice as many forms to r²SCAN. HSE06 relaxed the lowest of them, and further starts. Each charge's lowest state was then solved again with a free spin and a search for lower electronic states. A charge counts only if it stays at the defect, and its periodic images are removed by this study's own solution of Komsa and Pasquarello's model for layered dielectrics. The single points are only of the charges that HSE06 holds. So small a cell can't show a shallow level. A layer's band edges are calculated apart, in the same functional on a k-mesh, and lined up by the potential at its inner atoms. They are the bulk material's, and lack a thin layer's confinement, though a monolayer's are those of the lone sheet. A crystal's have r²SCAN's shift from spin–orbit coupling, which nothing else has, and a glass's lie in the tails of its bands. No energy has vibrations or temperature.", "known_errors": "Against 10 measured activation energies of H₂'s reaction with dangling bonds and of the H's loss, with zero-point terms, HSE06 was 0.35 eV off on average (16% of their size). That missed our marks, but beat predicting no change between like cases. The others' mean misses were: HISS 0.36 eV (17%), r²SCAN 0.39 eV (18%). At the Si and Ge of a channel, its barriers counted from H₂ in the gas were on average 0.33 eV too low (21%), and its energies to free an H atom 0.48 eV too high (18%). Some of the measured barriers count from H₂ dissolved in the oxide, which could move that first error by 0.1 eV (6%) either way. Those are all in Si, SiGe, SiC or SiO₂, and no other material's, passivant's or step's energy was checked. r²SCAN's anharmonic X–H stretches were on average 2.6% from 12 measured ones, some of them on free surfaces. That failed our check, as it did no better between like cases than predicting no change. Against 10 measured levels of dangling bonds at Si and SiC under SiO₂, HSE06 was 0.58 eV off on average (28% of the gap). That failed our check, as it did no better between like cases than predicting no change. On Si its +1/0 levels were on average 0.31 eV too low (28%), and its 0/−1 levels 0.13 eV too high (12%). On SiC those of a C adatom over a second-layer C, which may not be the measured centre, were 2.01 eV too high (62%). Against 46 measured levels of main-group defects in bulk crystals, placed in the middle of such stacks' channels, HSE06 gave a value for 43, and was 0.13 eV off on average (7% of the gap). That missed our marks, but beat predicting no change between like cases. Against 24 measured levels of transition metals placed likewise, HSE06 was 0.18 eV off on average (13% of the gap). That passed our check. Against 9 measured levels in insulators, which are less surely assigned, HSE06 gave a value for 7, and was 0.54 eV off on average (8% of the insulator's calculated gap), mostly too low. That missed our marks, but beat predicting no change between like cases. Against 36 measured valence offsets at insulators, HSE06 was 0.73 eV off on average (36% of their size), mostly too low. That missed our marks, but beat predicting no change between like cases. HSE06's isotropic hyperfine couplings were a median of 22% from 9 measured ones. That missed our marks, but beat predicting no change between like cases. A 4×4 k-mesh moved r²SCAN's formation energies of seven defects by up to 0.03 eV (about 1%) in a stack on Si that is 12 Å wide, and a Si vacancy's by 0.18 eV (about 5%) in one of 11 Å. The search for forms had one round unless the method says two, and it can miss a lower one, above all in a glass. After one round, a harder search put some charge over 0.1 eV lower in r²SCAN in 18 of 70 random defects, by 0.55 eV on average (19% of those formation energies) and up to 1.3. After two, a third round did so in 8 of 50 others, by 0.47 eV on average (23% of those formation energies) and up to 1.0. A state with fewer than two unpaired electrons had our DFT code's light search for lower electronic states, and its standard one lowered none of 180 such states. In 139 defects, VASP's r²SCAN levels on the same structures differed by 0.02 eV on average (0.8% of the first layer's HSE06 gap). In 73 cases drawn at random, a wider search from another seed found a passivated form over 0.1 eV lower in r²SCAN for 21, by up to 3.44 eV (74% of its binding energy). In 69 cases, VASP's r²SCAN binding energy on the same structures differed by 0.03 eV on average (0.5%).", "notes": ["No binding energy is given at the valence edge in HSE06, HISS and r²SCAN. There the passivated cell alone has put two holes into a further bond between the stack's own O atoms, as the oxides of Hf and In can by themselves, so that gain would pass for the passivant's doing. The two cells' effects on the gap may differ for the same reason.", "The lone interstitial: In HSE06's charge −1 it brings the new bonds Zr23–F286, Hf28–F286, Zr32–F286 and Hf38–O60. Charge +1 is lower in part of the gap, with holes in a new bond between two of the stack's anions beside the F.", "In HSE06 the valence band of amorphous Al₂O₃ reaches into the gap of orthorhombic Hf₀.₅Zr₀.₅O₂, to 0.33 eV, so a level or a Fermi level under that lies in that band.", "Bare: In r²SCAN the search found a lower electronic state for charge −2, whose energy is given without a relaxation of its own.", "Bare: No vacancy was annealed. An ionic glass can close up around an ionised one, so charge +2 may reach lower forms, which would raise its levels. In two bulk cells of amorphous IGZO, anneals gained 0.5 to 0.9 eV, though much of that may have been the glass's own ageing.", "Bare: A level within about 1 eV of an edge of amorphous Al₂O₃ may be that of a carrier which the glass traps by itself, beside the defect.", "Bare: At a level outside the gap of orthorhombic Hf₀.₅Zr₀.₅O₂, one of the two charges would in time give its carrier to those bands. It stays at the defect here, since this thin cell's gap is wider or its own atoms hold it.", "With the passivant: In HSE06 these atoms have left their sites in the clean stack, by up to 2.2 Å: in charge +2 and +1, O146. The energies and levels of such a charge include that rearrangement.", "With the passivant: In HSE06's charge +2 the stack's own anions have bonded to each other (O146–O217), which takes two holes. A level that makes such a bond may be the stack's own, and the search reaches it beside only some defects.", "With the passivant: A level within about 1 eV of an edge of amorphous Al₂O₃ may be that of a carrier which the glass traps by itself, beside the defect."], "conventions": "Edges, levels and orbitals count from each functional's own valence edge of orthorhombic Hf₀.₅Zr₀.₅O₂, where that layer comes nearest to the bare defect, though a lone interstitial inside that layer counts from the edge at its own place. A built-in field makes that edge vary with depth, which moves any energy that changes the charge. A binding energy is what it takes to remove the passivant, and a reaction energy is negative where passivation gives energy off. An energy at an edge or at mid-gap has the Fermi level there in orthorhombic Hf₀.₅Zr₀.₅O₂, and each defect in its lowest held charge. Atoms keep their numbers in the clean stack, added ones follow those, and z runs across the layers. Each near atom is at its periodic image nearest the defect, so a bond may cross the cell's edge. An IAO charge is an atom's charge in our DFT code's intrinsic atomic orbitals.", "band_edges_eV": {"HSE06": {"orthorhombic Hf₀.₅Zr₀.₅O₂": {"valence": 0.0, "conduction": 5.57}, "amorphous Al₂O₃": {"valence": 0.33, "conduction": 5.77}}, "HISS": {"orthorhombic Hf₀.₅Zr₀.₅O₂": {"valence": 0.0, "conduction": 6.44}, "amorphous Al₂O₃": {"valence": 0.33, "conduction": 6.84}}, "TASK": {"orthorhombic Hf₀.₅Zr₀.₅O₂": {"valence": 0.0, "conduction": 5.2}, "amorphous Al₂O₃": {"valence": 0.44, "conduction": 6.56}}, "r²SCAN": {"orthorhombic Hf₀.₅Zr₀.₅O₂": {"valence": 0.0, "conduction": 4.45}, "amorphous Al₂O₃": {"valence": 0.42, "conduction": 4.79}}, "G₀W₀ from HSE06, in the bulk crystal, on HSE06's scale, with no like correction to the defect's levels": {"known_error": "G₀W₀'s edges aren't shown to be better than the hybrids'. It has no vertex terms or vibrations, its gap of Si is 1.41 eV, or 26% over the 1.12 measured at room temperature, and a start from r²SCAN made seven crystals' gaps 6 to 15% narrower.", "orthorhombic Hf₀.₅Zr₀.₅O₂": {"valence": -0.77, "conduction": 5.62}}}, "binding_energy_eV": {"against 2 free F atoms": {"with both in charge +2": {"HSE06": 5.87, "HISS": 6.06, "r²SCAN": 6.36}, "with both in charge +1": {"HSE06": 8.36, "HISS": 8.52, "r²SCAN": 9.06}, "with both in charge 0": {"HSE06": 11.54, "HISS": 11.99, "r²SCAN": 12.11}, "with both in charge −1": {"HSE06": 11.39, "HISS": 11.74, "r²SCAN": 12.06}, "with both in charge −2": {"HSE06": 11.81, "HISS": 12.18, "r²SCAN": 12.47}, "at mid-gap": {"HSE06": 8.39, "HISS": 8.31, "r²SCAN": 9.41}, "at the conduction edge": {"HSE06": 11.65, "HISS": 12.05, "r²SCAN": 12.11}}, "against 2 separate atoms of interstitial F, as found at one place 6.0 Å into the orthorhombic Hf₀.₅Zr₀.₅O₂": {"at mid-gap, with that as the fluoride ion": {"HSE06": 4.3, "r²SCAN": 4.14}, "at the conduction edge, with that as the fluoride ion": {"HSE06": 1.99, "r²SCAN": 2.39}}}, "reaction_energy_at_mid-gap_eV": {"exchanging atoms with F₂ molecules": {"HSE06": -6.83, "HISS": -7.02, "r²SCAN": -7.7}, "from 2 HF, giving off H₂": {"HSE06": -1.02, "HISS": -0.94, "r²SCAN": -2.07}}, "effect on the gap of orthorhombic Hf₀.₅Zr₀.₅O₂": {"bare, it has a deep level in the gap; with the passivant, it has a deep level in the gap": ["HSE06", "HISS", "TASK", "r²SCAN"]}, "lowest_held_charges_as_the_Fermi_level_rises_through_that_gap": {"bare": {"HSE06": ["+2", "+1", "0", "−1"], "HISS": ["+2", "+1", "0", "−1"], "TASK": ["+2", "+1", "0", "−1"], "r²SCAN": ["+2", "+1", "0"]}, "passivated": {"HSE06": ["+2", "0", "−2"], "HISS": ["+2", "0", "−2"], "TASK": ["+2", "0", "−2"], "r²SCAN": ["+2", "0"]}}, "charge_transition_levels_eV": {"bare": {"+2/+1": {"HSE06": 4.23, "HISS": 4.88, "TASK": 3.91, "r²SCAN": 3.41}, "+1/0": {"HSE06": 4.49, "HISS": 5.24, "TASK": 4.13, "r²SCAN": 3.74}, "0/−1": {"HSE06": 5.29, "HISS": 6.0, "TASK": 4.94, "r²SCAN": 4.5}, "−1/−2": {"HSE06": 5.73, "HISS": 6.57, "TASK": 5.23, "r²SCAN": 4.91}}, "passivated": {"+2/+1, which are never the lowest together in HSE06": {"HSE06": 1.73, "HISS": 2.43, "TASK": 0.66, "r²SCAN": 0.71}, "+2/0": {"HSE06": 1.52, "HISS": 2.1, "TASK": 0.66, "r²SCAN": 0.7}, "+1/0, which are never the lowest together in HSE06": {"HSE06": 1.31, "HISS": 1.77, "TASK": 0.65, "r²SCAN": 0.69}, "0/−1, which are never the lowest together in HSE06": {"HSE06": 5.44, "HISS": 6.25, "TASK": 4.98, "r²SCAN": 4.55}, "0/−2": {"HSE06": 5.37, "HISS": 6.2, "TASK": 4.98, "r²SCAN": 4.52}, "−1/−2, which are never the lowest together in HSE06": {"HSE06": 5.31, "HISS": 6.14, "TASK": 4.99, "r²SCAN": 4.5}}}, "agreement_of_the_functionals": {"spread_of_the_binding_energy_at_mid-gap": "1.10 eV, or 13% of HSE06's binding energy", "all_give_the_reaction_with_the_elements_one_sign": true}, "bare_at_mid-gap_in_HSE06": [{"charge": "+2", "net_spin_moment_mu_B": 0, "atoms": [{"atom": "Al161", "bonds_angstrom": {"O238": 1.749, "O141": 1.793, "O271": 1.794, "O211": 1.832}, "bond_angles_degrees": [85.4, 101.5, 101.8, 106.0, 114.9, 135.3], "iao_charge": 1.34, "iao_charge_in_the_clean_stack": 1.31}, {"atom": "Hf49", "bonds_angstrom": {"O125": 2.008, "O115": 2.057, "O141": 2.07, "O139": 2.171, "O107": 2.19, "O265": 2.217}, "iao_charge": 1.65, "iao_charge_in_the_clean_stack": 1.6}, {"atom": "Al180", "bonds_angstrom": {"O253": 1.79, "O211": 1.809, "O265": 1.845, "O237": 1.845, "O137": 1.86}, "iao_charge": 1.23, "iao_charge_in_the_clean_stack": 1.2}, {"atom": "Zr42", "bonds_angstrom": {"O131": 2.012, "O130": 2.015, "O94": 2.076, "O114": 2.13, "O227": 2.14, "O107": 2.241}, "iao_charge": 1.6, "iao_charge_in_the_clean_stack": 1.64}, {"atom": "Hf48", "bonds_angstrom": {"O128": 1.951, "O145": 2.021, "O114": 2.056, "O138": 2.125, "O260": 2.356, "O108": 2.475}, "iao_charge": 1.67, "iao_charge_in_the_clean_stack": 1.69}, {"atom": "O131", "bonds_angstrom": {"Al157": 1.752, "Zr42": 2.012}, "bond_angles_degrees": [125.8], "iao_charge": -0.85, "iao_charge_in_the_clean_stack": -0.84}], "distances_across_the_defect_angstrom": {"Al161–Al180": 3.05, "Al161–Hf49": 3.31, "Hf49–Zr42": 3.59, "Hf49–Al180": 3.68, "Al180–Zr42": 4.07, "Al161–Zr42": 4.46}, "new_bonds_angstrom": {"Al153–O255": 2.24}, "broken_bonds_angstrom": {"Hf48–O131": 3.66}, "largest_move_of_a_host_atom_angstrom": {"within 5 Å": 1.45, "beyond": 0.22}, "localised_orbitals": [{"eV": 5.28, "spin": "both", "filling": 0.0, "share_on_the_near_atoms": 0.4, "largest_shares": {"Hf49": 0.18, "Zr44": 0.12, "Zr42": 0.07, "Zr33": 0.06}}], "included_correction_for_periodic_images_eV": 0.2}], "passivated_in_HSE06": [{"charge": "+2", "net_spin_moment_mu_B": 0, "atoms": [{"atom": "F286", "bonds_angstrom": {"Hf49": 2.126, "Zr42": 2.234}, "bond_angles_degrees": [109.5], "iao_charge": -0.47}, {"atom": "F287", "bonds_angstrom": {"Al188": 1.823, "Al170": 2.016}, "bond_angles_degrees": [103.7], "iao_charge": -0.5}, {"atom": "Al161", "bonds_angstrom": {"O238": 1.741, "O141": 1.785, "O211": 1.799, "O271": 1.81}, "bond_angles_degrees": [86.4, 104.3, 105.2, 105.6, 109.9, 134.7], "iao_charge": 1.36, "iao_charge_in_the_clean_stack": 1.31}, {"atom": "Hf49", "bonds_angstrom": {"O125": 2.019, "O115": 2.035, "O141": 2.099, "F286": 2.126, "O139": 2.234, "O107": 2.26, "O265": 2.328}, "iao_charge": 1.66, "iao_charge_in_the_clean_stack": 1.6}, {"atom": "Al180", "bonds_angstrom": {"O253": 1.786, "O211": 1.816, "O265": 1.831, "O137": 1.848, "O237": 1.855}, "iao_charge": 1.24, "iao_charge_in_the_clean_stack": 1.2}, {"atom": "Zr42", "bonds_angstrom": {"O94": 2.043, "O130": 2.103, "O131": 2.117, "O227": 2.136, "O114": 2.144, "O107": 2.204, "F286": 2.234}, "iao_charge": 1.64, "iao_charge_in_the_clean_stack": 1.64}, {"atom": "O146", "bonds_angstrom": {"O217": 1.438, "Al197": 1.875, "Al172": 1.881}, "bond_angles_degrees": [85.6, 100.4, 163.8], "iao_charge": -0.43, "iao_charge_in_the_clean_stack": -0.9}, {"atom": "Al170", "bonds_angstrom": {"O254": 1.79, "O141": 1.807, "O207": 1.841, "O139": 1.96, "F287": 2.016}, "iao_charge": 1.3, "iao_charge_in_the_clean_stack": 1.27}], "distances_across_the_defect_angstrom": {"Al161–Al180": 3.03, "Al161–Hf49": 3.32, "Hf49–Al180": 3.56, "Hf49–Zr42": 3.56, "Al180–Zr42": 4.2, "Al161–Zr42": 4.62}, "new_bonds_angstrom": {"Zr42–F286": 2.23, "Hf49–F286": 2.13, "O146–Al172": 1.88, "O146–Al197": 1.87, "O146–O217": 1.44, "Al170–F287": 2.02, "Al175–O257": 1.85, "Al188–F287": 1.82, "Al195–O217": 2.02}, "broken_bonds_angstrom": {"O146–Al170": 2.46, "O146–Al175": 3.96, "O146–Al188": 3.57, "Al172–O217": 2.57}, "largest_move_of_a_host_atom_angstrom": {"within 5 Å": 2.19, "beyond": 0.28}, "included_correction_for_periodic_images_eV": 0.25}, {"charge": "+1", "net_spin_moment_mu_B": 1, "atoms": [{"atom": "F286", "bonds_angstrom": {"Hf49": 2.11, "Zr42": 2.226}, "bond_angles_degrees": [112.0], "iao_charge": -0.47}, {"atom": "F287", "bonds_angstrom": {"Al188": 1.775, "Al161": 2.026}, "bond_angles_degrees": [123.9], "iao_charge": -0.49}, {"atom": "Al161", "bonds_angstrom": {"O238": 1.744, "O141": 1.803, "O211": 1.81, "O271": 1.882, "F287": 2.026}, "iao_charge": 1.35, "iao_charge_in_the_clean_stack": 1.31}, {"atom": "Hf49", "bonds_angstrom": {"O125": 2.028, "O115": 2.051, "O141": 2.093, "F286": 2.11, "O139": 2.217, "O265": 2.306, "O107": 2.328}, "iao_charge": 1.66, "iao_charge_in_the_clean_stack": 1.6}, {"atom": "Al180", "bonds_angstrom": {"O253": 1.795, "O211": 1.812, "O265": 1.833, "O137": 1.854, "O237": 1.856}, "iao_charge": 1.24, "iao_charge_in_the_clean_stack": 1.2}, {"atom": "Zr42", "bonds_angstrom": {"O94": 2.053, "O130": 2.096, "O131": 2.112, "O227": 2.15, "O114": 2.155, "O107": 2.205, "F286": 2.226}, "iao_charge": 1.64, "iao_charge_in_the_clean_stack": 1.64}, {"atom": "O146", "bonds_angstrom": {"Al172": 1.815, "Al197": 1.871, "Al170": 1.938}, "bond_angles_degrees": [92.0, 124.7, 131.2], "iao_charge": -0.64, "iao_charge_in_the_clean_stack": -0.9}, {"atom": "O217", "bonds_angstrom": {"Al200": 1.816, "Al197": 1.926, "Al195": 1.978}, "bond_angles_degrees": [91.8, 97.8, 165.1], "iao_charge": -0.71, "iao_charge_in_the_clean_stack": -0.89}], "distances_across_the_defect_angstrom": {"Al161–Al180": 3.06, "Al161–Hf49": 3.31, "Hf49–Al180": 3.57, "Hf49–Zr42": 3.6, "Al180–Zr42": 4.17, "Al161–Zr42": 4.77}, "new_bonds_angstrom": {"Zr42–F286": 2.23, "Hf49–F286": 2.11, "O146–Al172": 1.82, "O146–Al197": 1.87, "Al161–F287": 2.03, "Al175–O257": 1.87, "Al188–F287": 1.78, "Al195–O217": 1.98}, "broken_bonds_angstrom": {"O146–Al175": 3.5, "O146–Al188": 3.02, "Al172–O217": 2.52}, "largest_move_of_a_host_atom_angstrom": {"within 5 Å": 1.49, "beyond": 0.28}, "hirshfeld_spins": {"O146": 0.48, "O217": 0.4}, "hyperfine_couplings_MHz": [{"atom": "O217", "isotope": "O-17", "isotropic": -100.8, "principal_values": [-247.6, -27.8, -27.0]}, {"atom": "O146", "isotope": "O-17", "isotropic": -55.3, "principal_values": [-235.6, 34.7, 35.2]}, {"atom": "F287", "isotope": "F-19", "isotropic": 68.9, "principal_values": [30.6, 30.8, 145.4]}, {"atom": "O283", "isotope": "O-17", "isotropic": -22.2, "principal_values": [-40.1, -13.3, -13.2]}], "localised_orbitals": [{"eV": 2.87, "spin": "down", "filling": 0.0, "share_on_the_near_atoms": 0.5, "largest_shares": {"O146": 0.46, "O217": 0.37}}], "included_correction_for_periodic_images_eV": 0.06}, {"charge": "0", "net_spin_moment_mu_B": 0, "atoms": [{"atom": "F286", "bonds_angstrom": {"Hf49": 2.115, "Zr42": 2.204}, "bond_angles_degrees": [113.0], "iao_charge": -0.47}, {"atom": "F287", "bonds_angstrom": {"Al188": 1.761, "Al161": 1.907}, "bond_angles_degrees": [129.2], "iao_charge": -0.5}, {"atom": "Al161", "bonds_angstrom": {"O238": 1.749, "O211": 1.811, "O141": 1.812, "O271": 1.897, "F287": 1.907}, "iao_charge": 1.35, "iao_charge_in_the_clean_stack": 1.31}, {"atom": "Hf49", "bonds_angstrom": {"O125": 2.041, "O115": 2.059, "O141": 2.094, "F286": 2.115, "O139": 2.151, "O265": 2.269, "O107": 2.349}, "iao_charge": 1.65, "iao_charge_in_the_clean_stack": 1.6}, {"atom": "Al180", "bonds_angstrom": {"O253": 1.793, "O211": 1.808, "O265": 1.837, "O237": 1.85, "O137": 1.86}, "iao_charge": 1.24, "iao_charge_in_the_clean_stack": 1.2}, {"atom": "Zr42", "bonds_angstrom": {"O94": 2.06, "O130": 2.101, "O131": 2.115, "O227": 2.151, "O114": 2.16, "F286": 2.204, "O107": 2.211}, "iao_charge": 1.64, "iao_charge_in_the_clean_stack": 1.64}, {"atom": "O146", "bonds_angstrom": {"Al170": 1.784, "Al172": 1.809, "Al197": 1.826}, "bond_angles_degrees": [93.2, 107.3, 125.0], "iao_charge": -0.92, "iao_charge_in_the_clean_stack": -0.9}, {"atom": "Al175", "bonds_angstrom": {"O238": 1.695, "O205": 1.73, "O242": 1.764, "O257": 1.883}, "bond_angles_degrees": [92.1, 104.0, 105.4, 105.5, 114.7, 131.3], "iao_charge": 1.36, "iao_charge_in_the_clean_stack": 1.36}], "distances_across_the_defect_angstrom": {"Al161–Al180": 3.04, "Al161–Hf49": 3.32, "Hf49–Al180": 3.57, "Hf49–Zr42": 3.6, "Al180–Zr42": 4.17, "Al161–Zr42": 4.78}, "new_bonds_angstrom": {"Zr42–F286": 2.2, "Hf49–F286": 2.12, "O146–Al172": 1.81, "O146–Al197": 1.83, "Al161–F287": 1.91, "Al175–O257": 1.88, "Al188–F287": 1.76, "Al195–O217": 1.9}, "broken_bonds_angstrom": {"O146–Al175": 3.26, "O146–Al188": 2.74}, "largest_move_of_a_host_atom_angstrom": {"within 5 Å": 1.17, "beyond": 0.3}, "included_correction_for_periodic_images_eV": 0.0, "near_atoms_angstrom": {"F286": [0.79, 0.61, -0.88], "Al161": [-0.5, 0.38, 1.52], "O265": [-0.44, -1.54, -0.57], "O141": [-1.52, 1.04, 0.17], "O211": [0.9, -0.76, 1.63], "Al180": [1.26, -1.65, 0.1], "Hf49": [-1.11, 0.28, -1.74], "F287": [-1.61, -1.17, 1.51], "O271": [0.42, 1.98, 1.96], "Al188": [-2.2, -2.11, 0.15], "O253": [2.91, -0.97, -0.04], "O139": [-2.86, -0.75, -1.03], "Al157": [1.8, 2.47, 1.05], "O137": [1.6, -2.53, -1.51], "O238": [-1.34, 0.7, 3.02], "Al170": [-3.29, 0.84, 0.42], "O131": [1.62, 2.98, -0.64], "O115": [-0.85, -1.15, -3.2], "Zr42": [2.17, 1.69, -2.22], "O107": [0.36, 1.14, -3.36], "O130": [2.39, -0.31, -2.82], "O237": [1.63, -3.24, 0.99], "O125": [-2.28, 1.71, -2.61], "O146": [-3.93, -0.45, 1.47], "O219": [-1.55, -3.68, 1.57], "O227": [4.02, 1.49, -1.13], "Al175": [-2.0, -0.44, 4.09], "O205": [-1.2, -1.97, 4.09], "O114": [1.43, 3.5, -3.14], "Al197": [-4.58, 0.72, 2.7], "O94": [3.35, 1.96, -3.89], "O242": [-3.71, -0.01, 4.17], "Al172": [-5.27, -1.58, 1.03], "O257": [-1.29, 0.0, 5.78]}}, {"charge": "−1", "net_spin_moment_mu_B": 1, "atoms": [{"atom": "F286", "bonds_angstrom": {"Hf49": 2.148, "Zr42": 2.317}, "bond_angles_degrees": [106.2], "iao_charge": -0.48}, {"atom": "F287", "bonds_angstrom": {"Al188": 1.795, "Al175": 1.874, "Al161": 2.186}, "bond_angles_degrees": [90.3, 125.7, 134.9], "iao_charge": -0.47}, {"atom": "Al161", "bonds_angstrom": {"O238": 1.75, "O141": 1.787, "O211": 1.799, "O271": 1.812, "F287": 2.186}, "iao_charge": 1.34, "iao_charge_in_the_clean_stack": 1.31}, {"atom": "Hf49", "bonds_angstrom": {"O125": 2.051, "O115": 2.058, "O141": 2.106, "F286": 2.148, "O107": 2.153, "O139": 2.204, "O265": 2.296}, "iao_charge": 1.63, "iao_charge_in_the_clean_stack": 1.6}, {"atom": "Al180", "bonds_angstrom": {"O253": 1.805, "O211": 1.816, "O265": 1.846, "O137": 1.851, "O237": 1.854}, "iao_charge": 1.23, "iao_charge_in_the_clean_stack": 1.2}, {"atom": "Zr42", "bonds_angstrom": {"O130": 2.073, "O94": 2.119, "O131": 2.168, "O114": 2.17, "O107": 2.215, "O227": 2.235, "F286": 2.317}, "iao_charge": 1.45, "iao_charge_in_the_clean_stack": 1.64}, {"atom": "Zr33", "bonds_angstrom": {"O96": 2.081, "O76": 2.143, "O107": 2.18, "O90": 2.187, "O70": 2.189, "O55": 2.238, "O114": 2.252}, "iao_charge": 1.46, "iao_charge_in_the_clean_stack": 1.61}, {"atom": "O146", "bonds_angstrom": {"Al197": 1.863, "Al170": 1.874, "Al172": 1.937, "Al175": 2.033}, "bond_angles_degrees": [89.0, 91.7, 102.6, 111.0, 113.6, 133.3], "iao_charge": -0.88, "iao_charge_in_the_clean_stack": -0.9}], "distances_across_the_defect_angstrom": {"Al161–Al180": 3.03, "Al161–Hf49": 3.29, "Hf49–Al180": 3.52, "Hf49–Zr42": 3.57, "Al180–Zr42": 4.15, "Al161–Zr42": 4.64}, "new_bonds_angstrom": {"Zr42–F286": 2.32, "Hf49–F286": 2.15, "O146–Al172": 1.94, "O146–Al197": 1.86, "Al161–F287": 2.19, "Al175–F287": 1.87, "Al188–F287": 1.79, "Al195–O217": 1.98}, "broken_bonds_angstrom": {"O146–Al188": 2.84}, "largest_move_of_a_host_atom_angstrom": {"within 5 Å": 1.07, "beyond": 0.32}, "hirshfeld_spins": {"Zr42": 0.33, "Zr33": 0.27, "Hf38": 0.08}, "hyperfine_couplings_MHz": [{"atom": "Zr42", "isotope": "Zr-91", "isotropic": 55.8, "principal_values": [36.6, 59.1, 71.7]}, {"atom": "Zr33", "isotope": "Zr-91", "isotropic": 40.7, "principal_values": [21.8, 47.6, 52.7]}, {"atom": "F286", "isotope": "F-19", "isotropic": 8.4, "principal_values": [-0.4, 0.0, 25.6]}, {"atom": "O94", "isotope": "O-17", "isotropic": -7.3, "principal_values": [-18.7, -1.8, -1.4]}], "localised_orbitals": [{"eV": 4.69, "spin": "up", "filling": 1.0, "share_on_the_near_atoms": 0.42, "largest_shares": {"Zr42": 0.27, "Zr33": 0.22, "O107": 0.08, "O94": 0.07}}], "included_correction_for_periodic_images_eV": 0.02}, {"charge": "−2", "net_spin_moment_mu_B": 0, "atoms": [{"atom": "F286", "bonds_angstrom": {"Hf49": 2.18, "Zr42": 2.364}, "bond_angles_degrees": [105.3], "iao_charge": -0.49}, {"atom": "F287", "bonds_angstrom": {"Al188": 1.804, "Al175": 1.872, "Al161": 2.176}, "bond_angles_degrees": [90.1, 126.2, 134.3], "iao_charge": -0.47}, {"atom": "Al161", "bonds_angstrom": {"O238": 1.747, "O141": 1.779, "O211": 1.792, "O271": 1.813, "F287": 2.176}, "iao_charge": 1.34, "iao_charge_in_the_clean_stack": 1.31}, {"atom": "Hf49", "bonds_angstrom": {"O125": 2.036, "O115": 2.056, "O141": 2.104, "O107": 2.121, "F286": 2.18, "O139": 2.211, "O265": 2.296}, "iao_charge": 1.62, "iao_charge_in_the_clean_stack": 1.6}, {"atom": "Al180", "bonds_angstrom": {"O253": 1.81, "O211": 1.82, "O137": 1.84, "O265": 1.846, "O237": 1.867}, "iao_charge": 1.22, "iao_charge_in_the_clean_stack": 1.2}, {"atom": "Zr42", "bonds_angstrom": {"O130": 2.056, "O94": 2.102, "O114": 2.154, "O131": 2.188, "O107": 2.202, "O227": 2.244, "F286": 2.364}, "iao_charge": 1.38, "iao_charge_in_the_clean_stack": 1.64}, {"atom": "O146", "bonds_angstrom": {"Al197": 1.86, "Al170": 1.886, "Al172": 1.939, "Al175": 2.008}, "bond_angles_degrees": [89.5, 91.9, 102.9, 111.8, 113.0, 132.8], "iao_charge": -0.88, "iao_charge_in_the_clean_stack": -0.9}, {"atom": "Al188", "bonds_angstrom": {"O143": 1.774, "F287": 1.804, "O139": 1.915, "O223": 1.919, "O265": 1.92, "O219": 2.11}, "iao_charge": 1.24, "iao_charge_in_the_clean_stack": 1.21}], "distances_across_the_defect_angstrom": {"Al161–Al180": 3.02, "Al161–Hf49": 3.29, "Hf49–Al180": 3.47, "Hf49–Zr42": 3.61, "Al180–Zr42": 4.14, "Al161–Zr42": 4.72}, "new_bonds_angstrom": {"Zr31–O130": 2.46, "Zr42–F286": 2.36, "Hf46–O94": 2.49, "Hf49–F286": 2.18, "O146–Al172": 1.94, "O146–Al197": 1.86, "Al161–F287": 2.18, "Al175–F287": 1.87, "Al188–F287": 1.8, "Al195–O217": 1.98}, "broken_bonds_angstrom": {"O146–Al188": 2.85}, "largest_move_of_a_host_atom_angstrom": {"within 5 Å": 1.05, "beyond": 0.33}, "localised_orbitals": [{"eV": 4.38, "spin": "both", "filling": 1.0, "share_on_the_near_atoms": 0.29, "largest_shares": {"Zr42": 0.15, "Zr31": 0.14, "Hf38": 0.13, "Zr33": 0.11}}], "included_correction_for_periodic_images_eV": 0.08}], "higher_forms_with_the_passivant": {"charge +2": {"r²SCAN": [{"eV_higher": 0.29, "net_spin_moment_mu_B": 0, "new_bonds_angstrom": {"Zr42–F286": 2.25, "Hf49–F286": 2.15, "Al153–O255": 2.06, "Al179–F287": 1.87, "Al185–O230": 1.86, "Al187–F287": 1.97, "O205–O244": 1.47}, "broken_bonds_angstrom": {"Al151–O230": 2.52, "Al204–O244": 2.3}}, {"eV_higher": 0.48, "net_spin_moment_mu_B": 0, "new_bonds_angstrom": {"Zr42–F286": 2.25, "Hf49–F286": 2.14, "Al153–O255": 2.13, "Al175–F287": 1.97, "Al185–O230": 1.85, "Al187–F287": 1.88, "O205–O244": 1.46}, "broken_bonds_angstrom": {"Al151–O230": 2.65, "Al204–O244": 2.53}}]}, "charge +1": {"r²SCAN": [{"eV_higher": 0.2, "net_spin_moment_mu_B": 1, "new_bonds_angstrom": {"Zr42–F286": 2.25, "Hf49–F286": 2.13, "O146–Al172": 1.95, "O146–Al197": 1.89, "Al175–F287": 1.86, "Al185–O230": 1.92, "Al188–F287": 1.79, "Al195–O217": 2.01}, "broken_bonds_angstrom": {"O146–Al188": 2.82, "Al151–O230": 2.5}}, {"eV_higher": 0.45, "net_spin_moment_mu_B": 1, "new_bonds_angstrom": {"Zr42–F286": 2.23, "Hf49–F286": 2.13, "Al153–O255": 2.12, "Al179–F287": 1.77, "Al185–O230": 1.92, "Al187–F287": 2.14}, "broken_bonds_angstrom": {"Al151–O230": 2.52}}]}, "charge 0": {"HSE06": [{"eV_higher": 0.08, "net_spin_moment_mu_B": 0, "new_bonds_angstrom": {"Zr42–F286": 2.24, "Hf49–F286": 2.12, "O146–Al172": 1.93, "O146–Al197": 1.87, "Al161–F287": 2.16, "Al175–F287": 1.88, "Al188–F287": 1.79, "Al195–O217": 2.0}, "broken_bonds_angstrom": {"O146–Al188": 2.84}}], "r²SCAN": [{"eV_higher": 0.04, "net_spin_moment_mu_B": 0, "new_bonds_angstrom": {"Zr42–F286": 2.25, "Hf49–F286": 2.13, "O146–Al172": 1.94, "O146–Al197": 1.87, "Al161–F287": 2.15, "Al175–F287": 1.89, "Al188–F287": 1.79, "Al195–O217": 1.99}, "broken_bonds_angstrom": {"O146–Al188": 2.83}}, {"eV_higher": 0.11, "net_spin_moment_mu_B": 0, "new_bonds_angstrom": {"Zr42–F286": 2.26, "Zr44–F287": 2.21, "Zr45–O125": 2.83, "Hf49–F286": 2.21, "Hf49–F287": 2.09}}, {"eV_higher": 0.39, "net_spin_moment_mu_B": 0, "new_bonds_angstrom": {"Zr42–F287": 2.34, "Zr43–F286": 2.65, "Hf49–F286": 2.06, "O131–Al165": 2.15, "Al155–O265": 1.86, "Al157–F287": 1.84, "Al161–F287": 2.02, "Al180–F286": 1.99}, "broken_bonds_angstrom": {"Hf49–O265": 3.71, "O139–Al188": 2.3}}, {"eV_higher": 0.81, "net_spin_moment_mu_B": 0, "new_bonds_angstrom": {"Zr42–F286": 2.22, "Hf49–F286": 2.11, "Al155–F287": 1.97, "Al179–F287": 1.83}}, {"eV_higher": 0.86, "net_spin_moment_mu_B": 0, "new_bonds_angstrom": {"Zr31–O130": 2.57, "Zr42–F286": 2.22, "Hf49–F286": 2.01, "Al157–F287": 1.76, "Al161–F287": 1.8}}, {"eV_higher": 0.9, "net_spin_moment_mu_B": 0, "new_bonds_angstrom": {"Zr31–O130": 2.53, "Zr42–F286": 2.33, "Zr42–F287": 2.51, "Hf49–F286": 2.04, "O131–Al165": 2.09, "Al157–F287": 1.76, "Al161–F287": 1.88}}]}, "charge −1": {"HSE06": [{"eV_higher": 0.15, "net_spin_moment_mu_B": 1, "new_bonds_angstrom": {"Zr42–F287": 2.34, "Zr43–F286": 2.6, "Hf49–F286": 2.07, "O131–Al165": 2.14, "Al155–O265": 1.84, "Al157–F287": 1.81, "Al161–F287": 1.97, "Al180–F286": 1.95}, "broken_bonds_angstrom": {"Hf49–O265": 3.85, "O139–Al188": 2.54}}], "r²SCAN": [{"eV_higher": 0.15, "net_spin_moment_mu_B": 1, "new_bonds_angstrom": {"Zr42–F287": 2.33, "Zr43–F286": 2.64, "Hf49–F286": 2.06, "O131–Al165": 2.13, "Al155–O265": 1.85, "Al157–F287": 1.81, "Al161–F287": 1.97, "Al180–F286": 1.93}, "broken_bonds_angstrom": {"Hf49–O265": 3.78, "O139–Al188": 2.38}}]}, "charge −2": {"HSE06": [{"eV_higher": 0.12, "net_spin_moment_mu_B": 0, "new_bonds_angstrom": {"Zr31–O130": 2.42, "Zr42–F286": 2.31, "Hf46–O94": 2.5, "Hf49–F286": 2.18, "O146–Al172": 1.81, "O146–Al197": 1.81, "Al161–F287": 1.91, "Al175–O257": 1.89, "Al188–F287": 1.78, "Al195–O217": 1.88}, "broken_bonds_angstrom": {"O146–Al175": 3.23, "O146–Al188": 2.77}}], "r²SCAN": [{"eV_higher": 0.15, "net_spin_moment_mu_B": 0, "new_bonds_angstrom": {"Zr31–O130": 2.44, "Zr42–F286": 2.32, "Hf46–O94": 2.53, "Hf49–F286": 2.19, "O146–Al172": 1.81, "O146–Al197": 1.81, "Al161–F287": 1.9, "Al175–O257": 1.89, "Al188–F287": 1.78, "Al195–O217": 1.88}, "broken_bonds_angstrom": {"O146–Al175": 3.21, "O146–Al188": 2.77}}, {"eV_higher": 0.44, "net_spin_moment_mu_B": 0, "new_bonds_angstrom": {"Zr42–F287": 2.34, "Zr43–F286": 2.65, "Hf49–F286": 2.06, "O131–Al165": 2.11, "Al155–O265": 1.85, "Al157–F287": 1.79, "Al161–F287": 1.95, "Al180–F286": 1.88}, "broken_bonds_angstrom": {"Hf49–O265": 3.8}}]}}, "run_times": ["r²SCAN relaxation in our DFT code, 36 runs (284 to 286 atoms): 88 to 2,020 s each on 16 vCPUs (AMD EPYC, AMD EPYC 9755, Intel Xeon).", "search of the defect's forms with the learned potential PET-MAD, 6 runs (284 to 286 atoms): 357 to 533 s each on 16 vCPUs (AMD EPYC, Intel Xeon).", "r²SCAN single point with a search for lower states in our DFT code, 10 runs (284 to 286 atoms): 257 to 1,450 s each on 16 vCPUs (AMD EPYC, Intel Xeon 6975P-C).", "r²SCAN rough single points on the proposed forms in our DFT code, 18 runs (284 to 286 atoms): 44 to 480 s each on 16 vCPUs (AMD EPYC, AMD EPYC 9755, Intel Xeon, Intel Xeon 6975P-C).", "relaxations with a learned potential, and not DFT, 25 runs (284 to 286 atoms): 6 to 25 s each on one shared H100.", "HSE06 relaxation in our DFT code, 9 runs (284 to 286 atoms): 541 to 1,989 s each on 16 vCPUs (AMD EPYC, Intel Xeon).", "HSE06 single point with a search for lower states in our DFT code, 5 runs (284 to 285 atoms): 48 to 193 s each on one H200.", "HSE06 relaxation in our DFT code, 2 runs (284 atoms): 29 to 34 s each on one H200.", "HSE06 single point with a search for lower states in our DFT code, 6 runs (284 to 286 atoms): 53 to 71 s each on one H100.", "HISS single point with a search for lower states in our DFT code, 6 runs (284 to 285 atoms): 72 to 125 s each on one H200.", "TASK single point with a search for lower states in our DFT code, 6 runs (284 to 285 atoms): 287 to 2,420 s each on 16 vCPUs (AMD EPYC).", "r²SCAN relaxation in our DFT code, 31 runs (285 to 286 atoms): 13 to 29 s each on one H100.", "r²SCAN single point with a search for lower states in our DFT code, 5 runs (286 atoms): 17 to 28 s each on one H100.", "HSE06 relaxation in our DFT code, 9 runs (286 atoms): 19 to 46 s each on one H100.", "HISS single point with a search for lower states in our DFT code, 5 runs (286 atoms): 71 to 117 s each on one H100.", "TASK single point with a search for lower states in our DFT code, 5 runs (286 atoms): 17 to 29 s each on one H100.", "HSE06 relaxation in our DFT code, 2 runs (286 atoms): 691 to 1,067 s each on 32 vCPUs (AMD EPYC, Intel Xeon).", "HSE06 single point with a search for lower states in our DFT code, 3 runs (286 atoms): 1,041 to 1,245 s each on 32 vCPUs (AMD EPYC, Intel Xeon)."]}